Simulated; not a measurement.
{"formula": "CsTbCdSe3", "space_group": "Cmcm", "property": "relaxed structure and ground state", "method": {"name": "r²SCAN+D3", "program": "our DFT code", "in_general": "The crystal is relaxed with density functional theory in our DFT code, a plane-wave PAW code, using r²SCAN+D3, with spin. That is r²SCAN, a meta-GGA functional, with the D3(BJ) correction for dispersion forces. DFT starts from a learned potential's guess (PET-MAD or PET-OMat) where that lies near the starting structure, and from the starting structure too where the guess goes far. A few collinear magnetic orders are tried wherever a moment survives, and the relaxation keeps the starting symmetry unless such an order lowers it. All this is at 0 K, for perfectly ordered crystals, without zero-point energy, spin–orbit coupling or a Hubbard U. D3 adds an attraction between pairs of atoms, whose strength goes by their elements and their numbers of neighbours. It is used with Becke–Johnson damping and without its three-body term. D4 has one, but its pair terms differ too, since they depend on charges and have other fitted numbers. In the binding between layers, chains or molecules, that difference outweighed the triples in about half of 38 crystals that we compared. For some elements the pairs' strength can change abruptly with the number of neighbours, which put steps of up to 75 meV per atom in the energies of their measured crystals as we scaled the cells. Such steps turned up with Cr, Mn, Fe, Co, Ni, Ge, Mo, Tc, Ru, Pd, In, Sn, W, Re, Tl and Pb, though seldom with some of them.", "caveats": ["Holding 4f in the core leaves false steps in formation energy. Beyond La's own error against measurement, our sesquioxides in plain r²SCAN are bound too weakly by 0.4 eV for each Pr, 0.25 for Nd and 0.1 for Sm, and too strongly by up to 0.1 for Tb to Er and 0.2 for Tm.", "The steps are smaller in alloys. The energy above competing phases mostly cancels these steps. A frozen 4f shell overstates the lanthanides' contraction. In our r²SCAN tests against measured cells, insulators' volumes were typically 2% too large with Pr or Nd and 1 to 2% too small with Dy to Tm, against 0.5% too large with Y, La or Lu.", "Our PAW files hold the 4f electrons of Tb in the core, as those of a trivalent ion, so its 4f moments and levels are left out unless a method treats that shell by name."]}, "notes": ["Tb is calculated as trivalent, with its 4f electrons held in the core, so their moment and levels are left out. Its PAW file is pslibrary's, regenerated by Quantum ESPRESSO 7.5's atomic code with an added f projector that was set by agreement with VASP.", "Holding 4f in the core leaves false steps in formation energy. Beyond La's own error against measurement, our sesquioxides in plain r²SCAN are bound too weakly by 0.4 eV for each Pr, 0.25 for Nd and 0.1 for Sm, and too strongly by up to 0.1 for Tb to Er and 0.2 for Tm. Gd's and Lu's, with 4f in the valence, are 0.15 and 0.2 too weak on that scale. The steps are smaller in alloys. The energy above competing phases mostly cancels these steps. A frozen 4f shell overstates the lanthanides' contraction. In our r²SCAN tests against measured cells, insulators' volumes were typically 2% too large with Pr or Nd and 1 to 2% too small with Dy to Tm, against 0.5% too large with Y, La or Lu."], "values": {"volume_Å3_per_atom": 31.24, "density_g_per_cm3": 5.68, "band_gap_eV": 2.66, "least_direct_gap_eV": 2.68, "magnetic_order_without_4f_moments": "none"}, "structure": {"cell": {"a": 4.256, "b": 15.867, "c": 11.106}, "sites": [["Cs", "4c", 0, 0.2573, 0.25], ["Tb", "4a", 0, 0, 0], ["Cd", "4c", 0, 0.5427, 0.25], ["Se", "4c", 0, 0.9407, 0.25], ["Se", "8f", 0, 0.3792, 0.5449]], "relaxed_in": "r²SCAN+D3", "starting_structure": "a measured one from the Crystallography Open Database", "before_relaxation": {"space_group": "Cmcm", "cell": {"a": 4.261, "b": 15.832, "c": 11.11}, "sites": [["Cs", "4c", 0, 0.2574, 0.25], ["Tb", "4a", 0, 0, 0], ["Cd", "4c", 0, 0.5416, 0.25], ["Se", "4c", 0, 0.9402, 0.25], ["Se", "8f", 0, 0.3793, 0.546]]}}, "measured": ["Measured at 153 K: a = 4.261 Å, b = 15.832 Å and c = 11.110 Å (Mitchell et al., Inorganic Chemistry, 2003; COD 4313793). The relaxed volume is 0.1% larger. In the measured cell, the relaxed fractional coordinates put every atom within 0.02 Å of its measured place."], "notes_on_the_results": {"notes": ["Relaxed CsTbCdSe₃: space group Cmcm, 12 atoms in the primitive cell, 31.24 Å³ per atom, 5.68 g/cm³", "Neighbours: Cs has 8 Se (2 at 3.60 and 6 at 3.80 Å). Tb has 6 Se (4 at 2.91 and 2 at 2.93 Å) [TbSe₆ octahedron, angles 86 to 94°]. Cd has 4 Se (2 at 2.59 and 2 at 2.67 Å) [CdSe₄ tetrahedron, angles 106 to 123°]. Se1 has 2 Cd at 2.67 Å, 2 Tb at 2.93 Å and 2 Cs at 3.60 Å. Se2 has 1 Cd at 2.59 Å, 2 Tb at 2.91 Å and 3 Cs at 3.80 Å. The shortest Tb–Cd distance is 3.56 Å.", "Formation energy: −1.617 eV per atom, from bcc Cs (space group Im-3m), hcp Tb (space group P6_3/mmc; taken without spin, though weak 5d moments would lower it by about 20 meV per atom), hcp Cd (space group P6_3/mmc) and trigonal Se (space group P3_121).", "Magnetism: no moments survive from a start with parallel spins. Tb's 4f moment is left out, since its 4f electrons are held in the core.", "Band gap (r²SCAN+D3): 2.66 eV, indirect, from Γ to the zone-boundary point k = (0, 1, 0). The least direct gap is 2.68 eV, at Γ. Here k is in the reciprocal axes of the conventional cell."]}, "run_times": {"this_calculation": ["Our DFT code, r²SCAN+D3 single point, 2 runs (12 atoms): 17 s (120 k-points) and 19 s (24 k-points, spin-polarised) on 4 vCPUs (AMD EPYC).", "Our DFT code, r²SCAN+D3 relaxation (12 atoms, 24 k-points, 5 steps): 22 s on 4 vCPUs (AMD EPYC).", "Our DFT code, r²SCAN+D3 single point with band energies (12 atoms, 24 k-points, bands at 49 k-points): 14 s on 16 vCPUs (AMD EPYC).", "Our DFT code, r²SCAN+D3 single point with band energies (12 atoms, 24 k-points, bands at 8 k-points): 20 s on 4 vCPUs (AMD EPYC).", "s-dftd3, D3 dispersion energies at several volumes (12 atoms): 1 s on 4 vCPUs (AMD EPYC).", "Together these used 9.0 vCPU-minutes."]}}